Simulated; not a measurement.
{"formula": "Gd2MgCrO6", "space_group": "P-1", "property": "refractive index and optical absorption", "method": {"name": "r²SCAN+U by independent particles, moved to HSE06's gap, without excitons, local fields, phonons or spin–orbit coupling", "program": "dft", "known_error": "We have no test on magnets, and in our tests on 54 other crystals with direct gaps over 1.2 eV, it missed the refractive index measured below the gap by 3% on average."}, "notes": ["The onsets share the error of HSE06's gap. In our tests on 44 magnetic insulators of 3d metals, HSE06 missed the measured gap, mostly an edge of absorption, by 0.7 eV on average, and was usually too wide.", "The remaining notes are on the crystal's structure and ground state.", "In our tests on oxides, the gap in r²SCAN with a U missed measured ones by 0.5 eV on average, and was about as often too wide as too narrow.", "r²SCAN+U can choose the wrong magnetic order, or give one to a crystal that really has none."], "caution": "Some of these results are doubtful; see the notes after them.", "structure": {"cell": {"a": 5.345, "b": 5.385, "c": 5.399, "alpha": 119.4, "beta": 90.47, "gamma": 119.25}, "sites": [["Gd", "2i", 0.232, 0.4834, 0.7299], ["Mg", "1a", 0, 0, 0], ["Cr", "1f", 0.5, 0, 0.5], ["O", "2i", 0.198, 0.0002, 0.3187], ["O", "2i", 0.2023, 0.5088, 0.3125], ["O", "2i", 0.3638, 0.094, 0.8387]], "relaxed_in": "r²SCAN+U (U = 1 eV on Cr)", "starting_structure": "a calculated one from the Alexandria database"}, "values": {"refractive_index_at_long_wavelengths": 2.17, "electronic_permittivity": 4.69, "refractive_index_at_589_nm": 2.25, "refractive_index_at_589_nm_by_polarisation": {"at 39° from b": 2.12, "at 41° from c": 2.29, "at 40° from a": 2.33}, "birefringence_at_long_wavelengths": 0.144, "birefringence_at_589_nm": 0.215, "abbe_number": null, "onset_of_direct_absorption_at_1_per_μm_eV": 2.63, "onset_above_band_gap_eV": 0.08, "onset_of_direct_absorption_at_10_per_μm_eV": 3.51, "direct_absorption_at_589_nm_per_μm": 0, "efficiency_of_an_ideal_solar_cell_0.5_μm_thick_by_direct_absorption_percent": 8.7}, "ground_state": {"method": "r²SCAN+U", "program": "dft", "energy_above_hull_meV_per_atom": 32, "magnetic_order": "antiferromagnetic", "kind_of_order_is_decided_in_this_method": false}, "notes_on_the_results": {"notes": ["Every transition is moved up by 1.68 eV, which makes the least direct gap 2.58 eV, as in HSE06. The band gap in HSE06 is 2.55 eV, and without phonons nothing is absorbed between the two.", "The transition across r²SCAN+U's least direct gap is forbidden or nearly so: its Kane energy 2|p|²/m is under 0.01 eV. No transition at that point up to 3.0 eV higher has a mean Kane energy of 1 eV.", "Some polarisation reaches 1 per μm at 2.60 eV, and at 3.66 eV all of them do, a spread of 1.06 eV. The first polarisation lies at 34° from a and the last nearly perpendicular to the ac plane, 72° apart. In between, the strongest absorption falls back to 0.17 per μm, at 3.31 eV.", "Up to 10 eV, the mean ε₂, smoothed by 0.1 eV, has 5 peaks, of which the lowest in energy and the most prominent are 0.44 at 2.8 eV, 2.6 at 3.8 eV, 5.3 at 6.7 eV and 4.4 at 8.0 eV.", "The mean index rises by 0.1097 from 656 to 486 nm, for an Abbe number of 11.4, which doesn't count, since the crystal absorbs at or near those wavelengths.", "Sunlight (AM1.5G) offers 5.6 mA/cm² above the band gap of 2.55 eV, of which a film 500 nm thick on a mirror, with no reflection at its front, absorbs 4.2. With only the radiative loss of a perfect absorber with that gap, a film's efficiency would be 8.7%. That is as uncertain as the absorption near the edge.", "The shift exceeds the gap that it corrects, so the strength of the absorption near the edge is uncertain. Where that absorption is strong, the index is uncertain too, even at long wavelengths. In a magnet one shift for all transitions is crude, and those within an ion's own shell, which colour many such crystals, are missing. r²SCAN+U misplaces the f levels of Gd, so the transitions from or to them are unreliable.", "The remaining notes are on the crystal's structure and ground state.", "The magnetic order is undecided, since the lowest states are too close to rank with confidence.", "The gap depends on the order: in r²SCAN+U and on the same k-points, another state, with a net moment of 16.0 μB per formula unit, has a gap that is 0.31 eV narrower."]}, "run_times": {"this_property": ["HSE06 single point (20 atoms, 32 k-points, spin-polarised): 87 s on 16 vCPUs (Intel Xeon).", "r²SCAN+U single point with independent-particle optics (20 atoms, 196 k-points, 207 bands, k·p interpolation between the k-points, spin-polarised): 3.9 min on 16 vCPUs (Intel Xeon).", "r²SCAN+U single point with independent-particle optics (20 atoms, 196 k-points, 1 k-point for the optics, 83 empty bands, spin-polarised): 93 s on 16 vCPUs (Intel Xeon).", "Together these used 1.8 vCPU-hours."]}}